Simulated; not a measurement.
{"formula": "Sc2Co5Zn5", "space_group": "Pmmm", "property": "orbital make-up of the electronic states", "method": {"name": "r²SCAN, with Löwdin's projections of the states", "program": "our DFT code", "known_error": "In our tests on 61 crystals, our DFT code and VASP agreed within 0.05 eV on a centre and 1 point on a share nine times in ten, but another choice of orbitals often changes a share by 10 to 60% of itself, and typically moves a centre by 0.1 eV, or by 0.3 for an early metal's d and 0.7 for a metal's p."}, "notes": ["Our DFT code projects the states on free atoms' orbitals, made orthogonal by Löwdin's method, and our own script averages over energy, so counts and shares are approximate.", "A shell's centre is the mean energy of the middle 80% of its filled states, over all its element's atoms, and its marks are the means around their 10% and 90% points. Its count includes its share of the bonds, so a formally empty shell has one too.", "In our tests against measurement (in arXiv:1505.05245 and arXiv:2007.11150), r²SCAN put the d states of Zn and Cd 1.6 to 3.2 eV too high.", "Energies are from the Fermi level, and states are counted down to −12 eV, or −17 for Sc 3d and Zn 3d. A shell may have gaps between its marks, so its centre is a mean and needn't be a level. Weight in a distant band can pull a mark far out, and the centre too.", "Densities of states are of both spins, and are converged to about 5%, except beside narrow peaks and in dips. Those at the Fermi level are averaged over about 0.1 eV, so beside a steep edge they take in its tail.", "The rest of the states lies in shells that aren't named, such as most elements' outer s, or in no orbital, as between the atoms. Most metals' empty p shells aren't projected on, so their neighbours' counts and shares take in part of that weight.", "The d shell of Sc is wide enough to take in part of the neighbours' states, so its weight in the filled states and at the Fermi level can be too high.", "The remaining notes are on the crystal's structure and ground state.", "r²SCAN puts the magnetic metals Cr, Fe and Co too low in energy beside many of their compounds, so one that has been made can seem unstable, most of all where that element is among its competing phases.", "r²SCAN can give a metal moments that are too large, or that the real one lacks, and can choose the wrong order."], "values": {"filled_shells": {"Sc 3d": {"electrons_per_atom": 2.0, "centre_eV": -2.07, "lower_mark_eV": -5.9, "upper_mark_eV": -0.3}, "Co 3d": {"electrons_per_atom": 7.9, "centre_eV": -2.36, "lower_mark_eV": -4.1, "upper_mark_eV": -0.8}, "Zn 3d": {"electrons_per_atom": 9.9, "centre_eV": -7.59, "lower_mark_eV": -8.0, "upper_mark_eV": -7.1}}, "states_at_the_fermi_level_per_eV_per_atom": 0.5, "mean_states_per_eV_per_atom_in_ranges_from_the_fermi_level": {"−1.5 to 0 eV": 0.77, "−0.3 to 0 eV": 0.68, "0 to 0.3 eV": 0.49, "0 to 1.5 eV": 0.85}, "shares_at_the_fermi_level_percent": {"Co 3d": 45, "Sc 3d": 23, "Zn 3d": 1, "the rest": 31}, "states_at_the_fermi_level_per_eV_per_atom_of_its_element": {"Sc 3d": 0.7, "Co 3d": 0.54, "Zn 3d": 0.014}}, "structure": {"cell": {"a": 4.081, "b": 4.843, "c": 8.596}, "sites": [["Sc", "1a", 0, 0, 0], ["Sc", "1g", 0, 0.5, 0.5], ["Co", "1d", 0.5, 0, 0.5], ["Co", "4v", 0.5, 0.2517, 0.2578], ["Zn", "1f", 0.5, 0.5, 0], ["Zn", "2q", 0, 0, 0.3302], ["Zn", "2r", 0, 0.5, 0.1771]], "relaxed_in": "r²SCAN", "starting_structure": "a calculated one from the Alexandria database"}, "ground_state": {"method": "r²SCAN", "program": "our DFT code", "energy_above_hull_meV_per_atom": 94, "magnetic_order": "ferromagnetic"}, "notes_on_the_results": {"notes": ["Within 1.5 eV of the Fermi level the density of states, per eV and atom and averaged over about 0.1 eV, is highest (1.25) at +1.10 eV. Within 1.5 eV of the Fermi level it is lowest (0.45) at +0.10 eV."]}, "run_times": {"this_property": ["Our DFT code, r²SCAN single point with density of states (12 atoms, 288 k-points, 1,792-point k-mesh for the density of states, spin-polarised): 3.1 min on 16 vCPUs (Intel Xeon)."]}}